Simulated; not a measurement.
{"formula": "Bi7Sb", "space_group": "Cm", "property": "orbital make-up of the electronic states", "method": {"name": "r²SCAN+rVV10, with Löwdin's projections of the states", "program": "our DFT code", "known_error": "In our tests on 61 crystals, our DFT code and VASP agreed within 0.05 eV on a centre and 1 point on a share nine times in ten, but another choice of orbitals often changes a share by 10 to 60% of itself, and typically moves a centre by 0.1 eV, or by 0.3 for an early metal's d and 0.7 for a metal's p."}, "notes": ["Our DFT code projects the states on free atoms' orbitals, made orthogonal by Löwdin's method, and our own script averages over energy, so counts and shares are approximate.", "A shell's centre is the mean energy of the middle 80% of its filled states, over all its element's atoms, and its marks are the means around their 10% and 90% points. Its count includes its share of the bonds, so a formally empty shell has one too.", "Energies are from the Fermi level, and states are counted down to −17 eV. A shell may have gaps between its marks, so its centre is a mean and needn't be a level. Weight in a distant band can pull a mark far out, and the centre too.", "Densities of states are of both spins, and are converged to about 5%, except beside narrow peaks and in dips. Those at the Fermi level are averaged over about 0.1 eV, so beside a steep edge they take in its tail.", "The rest of the states lies in shells that aren't named, such as most elements' outer s, or in no orbital, as between the atoms.", "These states are calculated without spin–orbit coupling, which would split Bi 6p and Sb 5p."], "structure": {"cell": {"a": 9.533, "b": 9, "c": 7.78, "beta": 122.85}, "sites": [["Bi", "2a", 0, 0, 0], ["Bi", "2a", 0.203, 0, 0.4687], ["Bi", "2a", 0.5054, 0, 0.0147], ["Bi", "4b", 0.0038, 0.2536, 0.5036], ["Bi", "4b", 0.2041, 0.2507, 0.9723], ["Sb", "2a", 0.6994, 0, 0.4712]], "relaxed_in": "r²SCAN+rVV10", "starting_structure": "a calculated one from the Open Quantum Materials Database"}, "values": {"filled_shells": {"Bi 6s": {"electrons_per_atom": 1.9, "centre_eV": -10.91, "lower_mark_eV": -12.7, "upper_mark_eV": -6.5}, "Bi 6p": {"electrons_per_atom": 3.1, "centre_eV": -2.68, "lower_mark_eV": -7.1, "upper_mark_eV": -1.0}, "Sb 5s": {"electrons_per_atom": 1.8, "centre_eV": -9.08, "lower_mark_eV": -11.8, "upper_mark_eV": -5.0}, "Sb 5p": {"electrons_per_atom": 3.3, "centre_eV": -2.69, "lower_mark_eV": -6.9, "upper_mark_eV": -1.0}}, "states_at_the_fermi_level_per_eV_per_atom": 0.067, "mean_states_per_eV_per_atom_in_ranges_from_the_fermi_level": {"−1.5 to 0 eV": 0.49, "−0.3 to 0 eV": 0.15, "0 to 0.3 eV": 0.059, "0 to 1.5 eV": 0.48}, "shares_at_the_fermi_level_percent": {"Bi 6p": 74, "Bi 6s": 12, "Sb 5p": 11, "Sb 5s": 1, "the rest": 2}, "states_at_the_fermi_level_per_eV_per_atom_of_its_element": {"Bi 6s": 0.009, "Bi 6p": 0.056, "Sb 5s": 0.008, "Sb 5p": 0.057}}, "ground_state": {"method": "r²SCAN+rVV10", "program": "our DFT code", "energy_above_hull_meV_per_atom": 5, "magnetic_order": "none"}, "notes_on_the_results": {"notes": ["Within 1.5 eV of the Fermi level the density of states, per eV and atom and averaged over about 0.1 eV, is highest (0.84) at the lower end of that range. Within 1.5 eV of the Fermi level it is lowest (0.037) at +0.05 eV.", "The remaining notes are on the crystal's structure and ground state.", "Spin–orbit coupling takes the ground state's density of states at the Fermi level from 0.07 to 0.03 per eV per atom."]}, "run_times": {"this_property": ["Our DFT code, r²SCAN+rVV10 single point with density of states (8 atoms, 6×6×6 k-mesh, 1,210-point k-mesh for the density of states): 87 s on 16 vCPUs (AMD EPYC)."]}}